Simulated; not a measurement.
{"formula": "PrNdO2Cl2", "space_group": "P4mm", "property": "relaxed structure and formation energy", "method": {"name": "r²SCAN", "program": "our DFT code", "known_error": "On compounds of trivalent lanthanides with 4f in the core in our tests, it missed measured volumes by 1.5% and five formation enthalpies by 0.1 eV per atom on average. Its competing phases and elements may have used any of our builds. Put on one zero, their energies agreed within 0.13 meV per atom in nine of ten, but about one magnetic run in fifty ended in another state."}, "notes": ["A learned potential took the relaxation's first steps, and DFT finished it. No distortion of lower symmetry was looked for, except any that an order of spins or orbitals brings, so the crystal may be unstable against one.", "The hull is built from a list of measured and predicted phases of these elements, in the same method. Most of those were relaxed by a learned potential and then loosely by DFT, which in a few left the potential's cell as it was.", "A label such as Cl1 counts that element's sites, in the structure's order.", "Our list of phases has no other structure of this formula, so none was compared.", "Pr and Nd are calculated as trivalent, with their 4f electrons held in the core, so those moments and levels are left out. Their PAW files are pslibrary's, regenerated with an added f projector that was set by agreement with VASP.", "Holding 4f in the core leaves false steps in formation energy from one lanthanide to the next. In our tests against measurement, and relative to La₂O₃, the sesquioxides in plain r²SCAN are bound too weakly by 0.4 eV for each Pr, 0.25 for Nd and 0.1 for Sm, and too strongly by up to 0.1 for Tb to Er and 0.2 for Tm. Gd's and Lu's, with 4f in the valence, are 0.15 and 0.2 too weak on that scale. The steps are smaller in alloys. The energy above the hull mostly cancels these steps. A frozen 4f shell overstates the lanthanides' contraction. In our r²SCAN tests against measured cells, insulators' volumes were typically 2% too large with Pr or Nd and 1 to 2% too small with Dy to Tm, against 0.5% too large with Y, La or Lu. Pr's filled 4f level can really lie above the anions' bands, and narrow the gap greatly. Pr₂O₃'s measured optical gap is 3.9 eV (quoted by Boust et al., arXiv:2110.00400), while in our test HSE06 gave 5.3 with Pr's 4f shell frozen.", "The gap in r²SCAN is usually too narrow, unless a real 4f level lies inside it."], "structure": {"cell": {"a": 4.072, "c": 6.825}, "sites": [["Pr", "1a", 0, 0, 0], ["Nd", "1b", 0.5, 0.5, 0.3489], ["O", "2c", 0.5, 0, 0.1772], ["Cl", "1a", 0, 0, 0.5462], ["Cl", "1b", 0.5, 0.5, 0.803]], "relaxed_in": "r²SCAN", "before_relaxation": {"source": "a calculated one from the Open Quantum Materials Database", "space_group": "P4mm", "cell": {"a": 4.068, "c": 6.811}, "sites": [["Pr", "1a", 0, 0, 0], ["Nd", "1b", 0.5, 0.5, 0.35], ["O", "2c", 0.5, 0, 0.1778], ["Cl", "1a", 0, 0, 0.5478], ["Cl", "1b", 0.5, 0.5, 0.8036]]}}, "values": {"formation_energy_eV_per_atom": -3.377, "energy_above_hull_meV_per_atom": 1, "band_gap_eV": 5.15, "gap_is_direct": true, "least_direct_gap_eV": 5.15, "density_g_per_cm3": 5.69, "volume_Å3_per_atom": 18.86, "magnetic_order_without_4f_moments": "none", "dimensions_of_bonding": 3, "is_polar": true, "nearest_neighbours_Å": {"Nd–O": 2.35, "Pr–O": 2.37, "Nd–Cl": 3.1, "Pr–Cl": 3.1}, "neighbours": {"Pr": "4 O at 2.37 Å and 5 Cl (1 at 3.10 and 4 at 3.18 Å) [1 more Cl at 3.73 Å]", "Nd": "4 O at 2.35 Å and 5 Cl (1 at 3.10 and 4 at 3.18 Å) [1 more Cl at 3.73 Å]", "O": "2 Nd at 2.35 Å and 2 Pr at 2.37 Å", "Cl1": "1 Pr at 3.10 Å and 4 Nd at 3.18 Å", "Cl2": "1 Nd at 3.10 Å and 4 Pr at 3.18 Å"}, "shortest_distances_of_other_pairs_Å": {"Pr–Nd": 3.74}, "lowest_mixture_of_other_formulas": [{"formula": "NdOCl", "space_group": "P4/nmm", "share_of_atoms": 0.5, "formation_energy_eV_per_atom": -3.391, "structure_is_from": "the Materials Project"}, {"formula": "PrOCl", "space_group": "P4/nmm", "share_of_atoms": 0.5, "formation_energy_eV_per_atom": -3.365, "structure_is_from": "the Materials Project"}], "energy_above_that_mixture_meV_per_atom": 1}, "notes_on_the_results": {"notes": ["Through its 4 O and 5 Cl, Pr shares faces with 4 Pr, edges with 8 Nd, and corners with 4 Pr. Through its 4 O and 5 Cl, Nd shares faces with 4 Nd, edges with 8 Pr, and corners with 4 Nd.", "The formation energy is relative to double hcp Pr, double hcp Nd, O₂ molecules and Cl₂ molecules.", "No moments survive from a start with parallel spins.", "The band gap is direct, at Γ. The valence bands are as high at a point near k = (0.17, 0.17, 0), to within 0.01 eV. Here k is in the reciprocal axes of the conventional cell."]}, "run_times": {"relaxation_and_ground_state": ["The learned potential PET-OMat, first guess at the structure, which DFT may not use (6 atoms): 11 s on 4 vCPUs (AMD EPYC).", "Our DFT code, r²SCAN single point, 2 runs (6 atoms): 6 s (384 k-points) and 9 s (96 k-points, spin-polarised) on 4 vCPUs (Intel Xeon).", "Our DFT code, r²SCAN relaxation (6 atoms, 96 k-points, 5 steps): 8 s on 4 vCPUs (Intel Xeon).", "Our DFT code, r²SCAN single point with band energies, 2 runs (6 atoms, 72 k-points): 9 s (bands at 30 k-points) and 11 s (bands at 71 k-points) on 4 vCPUs (Intel Xeon).", "Together these used 3.6 vCPU-minutes."]}}